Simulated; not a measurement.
{"formula": "SnGeS3", "space_group": "P2_1/c", "property": "an insulator's gap by self-consistent GW, with excitons in the screening", "method": {"name": "QSGW with the vertex, starting from the crystal as relaxed in r²SCAN+rVV10", "program": "VASP 6.6.1; our DFT code", "as_run": ["QSGW with the vertex, by VASP on top of our DFT code's G₀W₀, on the structure that r²SCAN+rVV10 relaxed in our DFT code, without spin–orbit coupling or phonons. Starting from HSE06, the levels and orbitals are iterated in both G and the screening, first plainly and then with the attraction between electrons and holes in the screening."], "by_quantity": ["band gap, least direct gap: QSGW with the vertex"], "in_general": "Quasiparticle self-consistent GW, with a vertex that adds the attraction between electrons and holes to its screening, and so removes most of plain QSGW's excess. A like method missed measured gaps by 0.3 eV on average over 101 crystals (Großmann and colleagues, 2025). Spin–orbit coupling and phonons, which both narrow gaps, are left out. Our DFT code calculates the first step and VASP the further cycles. Our own scripts extrapolate the first step in plane waves and k-points, add the cycles' change, corrected for their coarse mesh, and interpolate onto denser bands.", "caveats": ["The vertex's step is from 3 k-points, with 72 filled bands and 46 empty ones. The numerical error is about ±0.23 eV, its largest part from the vertex's bands and cycles."]}, "notes": ["QSGW with the vertex, by VASP on top of our DFT code's G₀W₀, on the structure that r²SCAN+rVV10 relaxed in our DFT code, without spin–orbit coupling or phonons. Starting from HSE06, the levels and orbitals are iterated in both G and the screening, first plainly and then with the attraction between electrons and holes in the screening.", "The attraction between electrons and holes makes the electrons screen more strongly, and that is what narrows the gap."], "values": {"band_gap_by_QSGW_with_the_vertex_in_eV": 2.73, "least_direct_gap_by_QSGW_with_the_vertex_in_eV": 2.85}, "structure": {"cell": {"a": 7.312, "b": 10.14, "c": 6.849, "beta": 105.2}, "sites": [["Sn", "4e", 0.1234, 0.0802, 0.2743], ["Ge", "4e", 0.3177, 0.7093, 0.4966], ["S", "4e", 0.0529, 0.6769, 0.9196], ["S", "4e", 0.2225, 0.5054, 0.415], ["S", "4e", 0.4907, 0.2159, 0.6873]], "relaxed_in": "r²SCAN+rVV10", "starting_structure": "a measured one from the Crystallography Open Database"}, "notes_on_the_results": {"notes": ["Band gap by QSGW with the vertex: 2.73 eV, indirect, from the zone-boundary point k = (0.5, 0, 0) to Γ. The least direct gap is 2.85 eV, at the zone-boundary point k = (0.5, 0, 0). Here k is in the reciprocal axes of the conventional cell.", "Between the two edge states HSE06 gives a gap of 2.24 eV, one step of GW from it gives 2.74, QSGW gives 2.94 and QSGW with the vertex gives 2.73.", "Spin–orbit coupling changes r²SCAN's gap by under 0.02 eV, which isn't included."], "on_the_method": {"uncertainty_of_the_calculation": {"band gap": "0.23 eV"}}}, "run_times": {"this_calculation": ["Our DFT code, G₀W₀@HSE06 quasiparticle energies with their ground state, 2 runs (20 atoms, 1,205 bands, 100 eV screening cutoff): 66 s (12 k-points) and 3.7 min (2×2×2 k-mesh) on 16 vCPUs.", "Our DFT code, G₀W₀@r²SCAN quasiparticle energies with their ground state, 2 runs (20 atoms, 2 k-points): 37 s (1,205 bands, 100 eV screening cutoff) and 1.7 min (1,305 bands, 105 eV screening cutoff) on 4 vCPUs (Intel Xeon).", "Our DFT code, G₀W₀@r²SCAN quasiparticle energies with their ground state (20 atoms, 2 k-points, 2,467 bands, 165 eV screening cutoff): 46 s on 16 vCPUs (AMD EPYC).", "Our DFT code, G₀W₀@r²SCAN quasiparticle energies with their ground state (20 atoms, 2 k-points, 4,773 bands, 260 eV screening cutoff): 57 s on 60 vCPUs (AMD EPYC).", "Our DFT code, r²SCAN+rVV10 single point with band energies, 2 runs (20 atoms, 20 k-points): 8 s (bands at 5 k-points) and 15 s (bands at 1 k-point) on 4 vCPUs (AMD EPYC).", "Our DFT code, r²SCAN single point (20 atoms, 20 k-points): 8 s on 4 vCPUs (AMD EPYC).", "Our DFT code, r²SCAN single point (20 atoms, 90 k-points): 15 s on 16 vCPUs (AMD EPYC).", "Our DFT code, r²SCAN single point with band energies, 2 runs (20 atoms, 20 k-points): 9 s (bands at 30 k-points) and 16 s (bands at 78 k-points) on 16 vCPUs (AMD EPYC).", "Our DFT code, r²SCAN single point with band energies (20 atoms, 20 k-points, bands at 10 k-points): 10 s on 4 vCPUs (AMD EPYC).", "Our DFT code, r²SCAN+SOC single point with band energies (20 atoms, 20 k-points, with a search for the band edges over many further k-points): 20 s on 16 vCPUs (AMD EPYC)."]}}